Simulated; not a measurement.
{"material": "amorphous Si₉₁B₉ oxynitride with 24% N", "nominal_atomic_percent": {"B": 3.28, "N": 15.26, "O": 48.32, "Si": 33.14}, "how_its_cells_were_made": "The learned potential PET-MAD-S 1.6 cooled 6 melts of about 101 atoms (starting temperature 4300 to 4500 K) at 120 K/ps, with its pressure corrected to DFT's, to 45% of their starting temperature, and then to 300 K in a few ps. VASP, in r²SCAN+rVV10 without spin, then relaxed each glass's atoms and volume at 0 K. Springs kept the hot anions from pairing. So fast a quench leaves more disorder than a real glass has, and the composition may really crystallise or unmix.", "caution": "Some of these results are doubtful; see the notes after them.", "cell": "Number 4 of 6. One cell's values scatter about the glass's.", "atoms_in_the_cell": {"B": 3, "N": 15, "O": 48, "Si": 33}, "structure": {"method": "A learned potential's quench, last relaxed in r²SCAN+rVV10 by our DFT code.", "cubic_cell_side_angstrom": 11.052, "positions_angstrom": {"B": [[5.34, 1.88, 1.36], [7.71, 7.83, 10.16], [5.27, 8.48, 1.56]], "N": [[10.56, 2.21, 8.49], [8.26, 1.76, 9.32], [2.37, 1.89, 9.57], [10.49, 8.31, 2.15], [6.58, 2.34, 0.68], [1.39, 3.94, 0.41], [4.32, 1.16, 0.58], [8.28, 6.69, 3.37], [6.58, 8.62, 4.55], [9.7, 8.26, 7.89], [2.83, 8.2, 8.76], [6.75, 4.26, 2.92], [9.17, 9.32, 4.03], [3.98, 3.73, 10.17], [5.79, 7.42, 2.07]], "O": [[1.53, 1.45, 6.9], [8.56, 4.58, 1.46], [10.94, 2.44, 5.07], [0.48, 6.3, 6.77], [4.67, 8.3, 6.49], [10.35, 5.8, 8.98], [7.3, 8.56, 9.05], [6.23, 4.93, 0.27], [2.3, 5.95, 4.79], [3.47, 6.26, 7.47], [7.88, 8.51, 0.28], [2.2, 5.68, 9.85], [2.81, 10.49, 2.3], [5.08, 2.22, 2.67], [10.91, 7.15, 4.51], [2.04, 8.17, 6.02], [9.12, 4.09, 10.19], [0.99, 8.26, 10.86], [6.37, 2.61, 5.01], [7.23, 0.17, 4.72], [7.82, 9.61, 6.58], [2.24, 3.44, 5.44], [10.28, 6.34, 0.4], [7.12, 7.16, 6.86], [0.78, 9.84, 8.81], [8.39, 1.82, 6.52], [7.09, 10.96, 10.76], [4.67, 6.39, 9.94], [8.99, 10.58, 1.52], [2.01, 1.06, 4.27], [9.71, 10.92, 7.63], [9.56, 10.02, 10.08], [2.16, 4.24, 2.91], [5.79, 6.38, 4.69], [0.18, 10.85, 2.96], [2.71, 10.21, 10.67], [9.41, 4.44, 4.09], [3.74, 5.35, 1.18], [4.38, 4.19, 4.31], [1.49, 3.85, 8.4], [10.45, 2.05, 0.13], [8.73, 1.98, 3.86], [5.44, 1.55, 9.34], [8.07, 6.53, 10.01], [1.43, 6.47, 1.72], [4.8, 9.54, 0.99], [1.57, 1.49, 1.59], [10.78, 3.01, 2.47]], "Si": [[10.57, 6.85, 7.86], [7.94, 8.36, 7.58], [0.31, 7.39, 1.01], [2.81, 4.47, 4.36], [1.65, 0.45, 2.81], [9.68, 7.71, 3.57], [3.99, 2.0, 10.08], [2.17, 5.04, 1.49], [9.4, 5.66, 10.33], [8.3, 5.02, 3.05], [0.54, 2.65, 1.12], [9.66, 2.6, 9.9], [10.02, 2.94, 3.86], [9.99, 9.9, 2.61], [3.61, 10.69, 0.88], [2.24, 3.93, 9.88], [3.3, 6.55, 9.09], [1.25, 2.22, 8.32], [8.36, 10.07, 0.13], [6.82, 1.43, 10.21], [3.24, 7.85, 7.09], [4.69, 5.08, 10.93], [5.62, 3.33, 3.77], [7.76, 9.73, 4.93], [1.43, 2.06, 5.41], [10.24, 9.8, 8.64], [7.04, 3.93, 1.24], [6.6, 7.26, 3.49], [5.95, 7.59, 5.77], [1.87, 9.15, 9.81], [7.68, 1.66, 5.07], [1.18, 6.91, 5.4], [9.17, 1.39, 7.87]]}}, "density": {"method": "The volume that VASP's r²SCAN+rVV10 gave after the learned potential's quench.", "known_error": "It was 4% from the measured density (root mean square) in 45 oxide glasses and dense films.", "g_per_cm3": 2.38}, "thermal_conductivity": {"method": "Calculated by the harmonic theory of Allen and Feldman, in r²SCAN+rVV10 without spin, by our plane-wave PAW DFT code. That relaxed the cell's atoms again at its volume, to 0.003 eV/Å, and found its force constants by perturbation theory, at 500 eV and Γ. They were interpolated to 4×4×4 wavevectors, with the long-ranged forces of the Born charges. A mode's diffusivity sums its couplings to the others by the heat flux, and we gave that sum's delta function a Gaussian's standard deviation of 1.6 meV, which is four spacings of the lower half of the modes. The modes have Bose–Einstein statistics, and the structure is frozen at every temperature. Anharmonicity, the long free paths of sound waves, any electrons' heat and a film's interfaces are left out.", "known_error": "It usually reads low, and it failed its check on films. For about 55 bulk oxide glasses at room temperature, it gave a median 0.8 of the measured value, and 0.65 to 1.1 for eight in ten. About a quarter of those were measured as diffusivities, which we multiplied by our own heat capacities. For 19 oxide and nitride films the median was 0.8 too, but that range was 0.5 to 1.6, and it predicted the changes between one laboratory's films no better than assuming none. In–Zn and In–Ga–Zn oxides read 0.45 to 0.75, and no oxide of Hf or Zr could be checked. Other temperatures are nearly unchecked, and the cold values can be much lower still, as Si₃N₄'s was at 100 K.", "at_300_k_w_per_m_k": 0.926, "along_x_y_and_z_at_300_k_w_per_m_k": [0.952, 0.866, 0.96], "by_temperature_w_per_m_k": {"100 K": 0.417, "150 K": 0.608, "200 K": 0.746, "250 K": 0.848, "300 K": 0.926, "400 K": 1.03, "500 K": 1.1, "600 K": 1.15}}, "dielectric_response": {"method": "Perturbation theory in r²SCAN+rVV10 by our DFT code, on a shifted 2×2×2 mesh, with the ions' part from the harmonic modes at Γ. One soft mode can dominate that part in a cell.", "known_error": "These weren't themselves checked against measurements. In 356 oxide cells both constants were a median 2% above those of a method in VASP, whose static constant erred by about 25% against measured oxides. That one was 1.6 to 1.8 times too high for five of nine films with much La or Zr, and only 0.4 to 0.6 of the four highest measured constants, those of Nb₂O₅, SrTa₂O₆, LaLuO₃ and a bismuth borate.", "electronic_dielectric_constant": 2.5, "static_dielectric_constant": 4.64, "mean_born_charges_e": {"B": 1.92, "N": -1.99, "O": -1.68, "Si": 3.18}}, "notes_on_the_results": {"caution": ["In this cell, as last relaxed in r²SCAN+rVV10 by our DFT code, boron has only two neighbours within 2 Å at 1 of 3 sites. The learned potential's fast quench often leaves such atoms, which a real glass needn't have. In r²SCAN+rVV10, cells with them typically have a harmonic mode at 1,800 to 2,100 cm⁻¹, which cells without them lack."]}, "run_times": ["r²SCAN+rVV10 relaxation, perturbation theory with a field and Allen–Feldman sums in our DFT code (99 atoms): 392 s on 16 vCPUs (AMD EPYC)."]}